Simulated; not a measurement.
{"material": "amorphous Ti₀.₆Y₀.₄O₁.₈ on GaN", "family": "amorphous insulators on GaN and silicon carbide", "design": {"channel": "GaN", "host": "Ti", "guest": "Y", "share": 0.4, "nitrogen": 0}, "what": "one periodic stack of amorphous Ti₀.₆Y₀.₄O₁.₈ and GaN(0001), with two interfaces", "formula": "Ga120Ti24Y16H18N120O81", "method": "Quenched from the melt with the learned potential PET-MAD, and partly relaxed in r²SCAN with the channel's inner planes held. The barriers use this stack's line-up, HSE06 edges for the channel, and dielectric-dependent PBE0 edges for the vibrating glass. The channel is two mirrored halves, whose backs are capped with hydrogen and face each other across a gap.", "check_against_measurements": {"summary": "Barriers for holes were compared with 18 photoemission values from three groups, mostly of simple oxides on GaN. A change of insulator within one group's values was 0.63 eV off, against 1.03 eV for predicting no change, but among the metal oxides alone it was hardly better than predicting no change. Barriers for electrons failed the same check (1.6 eV off, no better than no change), and oxynitrides, the interface's own dipole and the other properties are unchecked.", "properties": {"barrier for holes": {"bar": "missed, with an error in a change of 0.63 eV, where 0.5 was allowed and predicting no change gives 1.03", "least_change_taken_as_resolved": "0.65 eV"}}, "failed": {"barrier for electrons": "an error in a change of 1.63 eV, against a bar of 0.50 and 1.60 for predicting no change"}}, "known_limit": "Against 12 measured cases on GaN and SiC, ten of this method's conduction edges were within about 0.8 eV, as often high as low. MgO's was about 3 eV too low, and that of an oxide of Al and Ti 1.5 eV too high. So a change in the barrier for electrons between insulators was no better than predicting none.", "caveats": ["By our own rule, a cell is partly crystallised if its cations' strongest Bragg peak is over half a perfect crystal's. Glassy ones have 0.15 to 0.4 of it, and some lie between.", "The hybrid's gaps of these glasses can miss those of real films by about 2 eV either way. Silica's is 9.9 eV against a measured 8.9 (Afanas'ev and Stesmans, 2000), and MgO's barriers on GaN are 2.3 eV for holes and 0.1 for electrons, against a measured 1.2 and 2.8 (Supardan and colleagues, 2019)."], "against_photoemission": "This very pair wasn't compared. In the check's TiO₂ on GaN, the insulator's conduction edge over the channel's valence edge is 0.53 eV above one group's measured value, and the barrier for holes is 0.34 eV above one group's measured value. This design may miss by another amount.", "quench_ps": 13.8, "partly_crystallised": false, "strongest_bragg_peak_of_the_cations": 0.291, "barriers_ev": {"electrons": 1.167, "holes": 0.766}, "r2scan_gap_at_one_k_point_ev": 2.429, "largest_force_left_ev_angstrom": 0.055, "structure_from_learned_potential": {"lattice_angstrom": [[9.567, 5.524, 0.0], [-9.567, 5.524, 0.0], [0.0, 0.0, 45.779]], "sites_fractional": [["Ga", 0.989, 0.4909, 0.6116], ["Ga", 0.1642, 0.825, 0.6159], ["Ga", 0.9995, 0.9998, 0.6132], ["Ga", 0.1645, 0.3277, 0.6142], ["Ga", 0.33, 0.6606, 0.6101], ["Ga", 0.3285, 0.1641, 0.6127], ["Ga", 0.4976, 0.4973, 0.611], ["Ga", 0.6645, 0.831, 0.6123], ["Ga", 0.4981, 0.9962, 0.612], ["Ga", 0.659, 0.3257, 0.6104], ["Ga", 0.8321, 0.6642, 0.6129], ["Ga", 0.8297, 0.1631, 0.6143], ["N", 0.1598, 0.6587, 0.5991], ["N", 0.3284, 0.9947, 0.6003], ["N", 0.1643, 0.1641, 0.5982], ["N", 0.328, 0.4928, 0.5981], ["N", 0.4976, 0.8292, 0.5977], ["N", 0.4943, 0.3296, 0.5978], ["N", 0.6677, 0.6664, 0.5987], ["N", 0.8311, 0.9972, 0.5993], ["N", 0.6651, 0.1626, 0.5981], ["N", 0.8259, 0.4966, 0.5977], ["N", 0.0006, 0.8309, 0.6005], ["N", 0.9971, 0.3271, 0.5993], ["Ga", 0.1656, 0.6662, 0.5563], ["Ga", 0.3322, 0.999, 0.5569], ["Ga", 0.1665, 0.1668, 0.5562], ["Ga", 0.3319, 0.4982, 0.5558], ["Ga", 0.5004, 0.8333, 0.5556], ["Ga", 0.4989, 0.3327, 0.5556], ["Ga", 0.6675, 0.6671, 0.5561], ["Ga", 0.8334, 0.0, 0.5566], ["Ga", 0.6672, 0.166, 0.5559], ["Ga", 0.8325, 0.5, 0.5556], ["Ga", 0.0006, 0.8333, 0.5571], ["Ga", 0.9999, 0.332, 0.5566], ["N", 0.0, 0.5, 0.5422], ["N", 0.1667, 0.8333, 0.5422], ["N", 0.0, 0.0, 0.5422], ["N", 0.1667, 0.3333, 0.5422], ["N", 0.3333, 0.6667, 0.5422], ["N", 0.3333, 0.1667, 0.5422], ["N", 0.5, 0.5, 0.5422], ["N", 0.6667, 0.8333, 0.5422], ["N", 0.5, 0.0, 0.5422], ["N", 0.6667, 0.3333, 0.5422], ["N", 0.8333, 0.6667, 0.5422], ["N", 0.8333, 0.1667, 0.5422], ["Ga", 0.0, 0.5, 0.4994], ["Ga", 0.1667, 0.8333, 0.4994], ["Ga", 0.0, 0.0, 0.4994], ["Ga", 0.1667, 0.3333, 0.4994], ["Ga", 0.3333, 0.6667, 0.4994], ["Ga", 0.3333, 0.1667, 0.4994], ["Ga", 0.5, 0.5, 0.4994], ["Ga", 0.6667, 0.8333, 0.4994], ["Ga", 0.5, 0.0, 0.4994], ["Ga", 0.6667, 0.3333, 0.4994], ["Ga", 0.8333, 0.6667, 0.4994], ["Ga", 0.8333, 0.1667, 0.4994], ["N", 0.1667, 0.6667, 0.4854], ["N", 0.3333, 1.0, 0.4854], ["N", 0.1667, 0.1667, 0.4854], ["N", 0.3333, 0.5, 0.4854], ["N", 0.5, 0.8333, 0.4854], ["N", 0.5, 0.3333, 0.4854], ["N", 0.6667, 0.6667, 0.4854], ["N", 0.8333, 1.0, 0.4854], ["N", 0.6667, 0.1667, 0.4854], ["N", 0.8333, 0.5, 0.4854], ["N", 0.0, 0.8333, 0.4854], ["N", 1.0, 0.3333, 0.4854], ["Ga", 0.1667, 0.6667, 0.4427], ["Ga", 0.3333, 1.0, 0.4427], ["Ga", 0.1667, 0.1667, 0.4427], ["Ga", 0.3333, 0.5, 0.4427], ["Ga", 0.5, 0.8333, 0.4427], ["Ga", 0.5, 0.3333, 0.4427], ["Ga", 0.6667, 0.6667, 0.4427], ["Ga", 0.8333, 1.0, 0.4427], ["Ga", 0.6667, 0.1667, 0.4427], ["Ga", 0.8333, 0.5, 0.4427], ["Ga", 0.0, 0.8333, 0.4427], ["Ga", 1.0, 0.3333, 0.4427], ["N", 0.0, 0.5, 0.4287], ["N", 0.1667, 0.8333, 0.4287], ["N", 0.0, 0.0, 0.4287], ["N", 0.1667, 0.3333, 0.4287], ["N", 0.3333, 0.6667, 0.4287], ["N", 0.3333, 0.1667, 0.4287], ["N", 0.5, 0.5, 0.4287], ["N", 0.6667, 0.8333, 0.4287], ["N", 0.5, 0.0, 0.4287], ["N", 0.6667, 0.3333, 0.4287], ["N", 0.8333, 0.6667, 0.4287], ["N", 0.8333, 0.1667, 0.4287], ["Ga", 0.0, 0.5, 0.386], ["Ga", 0.1667, 0.8333, 0.386], ["Ga", 0.0, 0.0, 0.386], ["Ga", 0.1667, 0.3333, 0.386], ["Ga", 0.3333, 0.6667, 0.386], ["Ga", 0.3333, 0.1667, 0.386], ["Ga", 0.5, 0.5, 0.386], ["Ga", 0.6667, 0.8333, 0.386], ["Ga", 0.5, 0.0, 0.386], ["Ga", 0.6667, 0.3333, 0.386], ["Ga", 0.8333, 0.6667, 0.386], ["Ga", 0.8333, 0.1667, 0.386], ["N", 0.1667, 0.6667, 0.372], ["N", 0.3333, 1.0, 0.372], ["N", 0.1667, 0.1667, 0.372], ["N", 0.3333, 0.5, 0.372], ["N", 0.5, 0.8333, 0.372], ["N", 0.5, 0.3333, 0.372], ["N", 0.6667, 0.6667, 0.372], ["N", 0.8333, 1.0, 0.372], ["N", 0.6667, 0.1667, 0.372], ["N", 0.8333, 0.5, 0.372], ["N", 0.0, 0.8333, 0.372], ["N", 1.0, 0.3333, 0.372], ["H", 0.3333, 1.0, 0.3497], ["H", 0.1667, 0.1667, 0.3497], ["H", 0.3333, 0.5, 0.3497], ["H", 0.5, 0.8333, 0.3497], ["H", 0.6667, 0.6667, 0.3497], ["H", 0.6667, 0.1667, 0.3497], ["H", 0.8333, 0.5, 0.3497], ["H", 0.0, 0.8333, 0.3497], ["H", 1.0, 0.3333, 0.3497], ["Ga", 0.0019, 0.5073, 0.0006], ["Ga", 0.1725, 0.8409, 0.0031], ["Ga", 0.0031, 0.0088, 0.0003], ["Ga", 0.1708, 0.339, 0.0004], ["Ga", 0.3363, 0.6726, 0.0077], ["Ga", 0.34, 0.1772, 0.0009], ["Ga", 0.5058, 0.5052, 0.9997], ["Ga", 0.6665, 0.8389, 0.0006], ["Ga", 0.5033, 0.0085, 0.9969], ["Ga", 0.6696, 0.3404, 0.9973], ["Ga", 0.8365, 0.6743, 0.9998], ["Ga", 0.8386, 0.1737, 0.997], ["N", 0.1687, 0.6703, 0.0157], ["N", 0.34, 0.0089, 0.0141], ["N", 0.1722, 0.1737, 0.0147], ["N", 0.3388, 0.5058, 0.014], ["N", 0.5008, 0.8422, 0.0144], ["N", 0.5073, 0.3412, 0.0145], ["N", 0.6701, 0.6735, 0.0138], ["N", 0.8333, 0.0065, 0.0136], ["N", 0.6715, 0.174, 0.0117], ["N", 0.833, 0.5055, 0.0136], ["N", 0.0027, 0.8405, 0.0141], ["N", 0.0021, 0.339, 0.0132], ["Ga", 0.1653, 0.6664, 0.0583], ["Ga", 0.3355, 0.002, 0.0567], ["Ga", 0.1675, 0.167, 0.0569], ["Ga", 0.3342, 0.4988, 0.0575], ["Ga", 0.502, 0.8368, 0.0575], ["Ga", 0.5018, 0.3342, 0.0567], ["Ga", 0.6674, 0.6674, 0.0565], ["Ga", 0.8337, 0.0017, 0.0563], ["Ga", 0.6678, 0.1682, 0.0552], ["Ga", 0.832, 0.5, 0.0563], ["Ga", 0.9995, 0.8342, 0.0569], ["Ga", 0.9994, 0.3331, 0.0562], ["N", 0.0, 0.5, 0.0707], ["N", 0.1667, 0.8333, 0.0707], ["N", 0.0, 0.0, 0.0707], ["N", 0.1667, 0.3333, 0.0707], ["N", 0.3333, 0.6667, 0.0707], ["N", 0.3333, 0.1667, 0.0707], ["N", 0.5, 0.5, 0.0707], ["N", 0.6667, 0.8333, 0.0707], ["N", 0.5, 0.0, 0.0707], ["N", 0.6667, 0.3333, 0.0707], ["N", 0.8333, 0.6667, 0.0707], ["N", 0.8333, 0.1667, 0.0707], ["Ga", 0.0, 0.5, 0.1135], ["Ga", 0.1667, 0.8333, 0.1135], ["Ga", 0.0, 0.0, 0.1135], ["Ga", 0.1667, 0.3333, 0.1135], ["Ga", 0.3333, 0.6667, 0.1135], ["Ga", 0.3333, 0.1667, 0.1135], ["Ga", 0.5, 0.5, 0.1135], ["Ga", 0.6667, 0.8333, 0.1135], ["Ga", 0.5, 0.0, 0.1135], ["Ga", 0.6667, 0.3333, 0.1135], ["Ga", 0.8333, 0.6667, 0.1135], ["Ga", 0.8333, 0.1667, 0.1135], ["N", 0.1667, 0.6667, 0.1274], ["N", 0.3333, 1.0, 0.1274], ["N", 0.1667, 0.1667, 0.1274], ["N", 0.3333, 0.5, 0.1274], ["N", 0.5, 0.8333, 0.1274], ["N", 0.5, 0.3333, 0.1274], ["N", 0.6667, 0.6667, 0.1274], ["N", 0.8333, 1.0, 0.1274], ["N", 0.6667, 0.1667, 0.1274], ["N", 0.8333, 0.5, 0.1274], ["N", 0.0, 0.8333, 0.1274], ["N", 1.0, 0.3333, 0.1274], ["Ga", 0.1667, 0.6667, 0.1702], ["Ga", 0.3333, 1.0, 0.1702], ["Ga", 0.1667, 0.1667, 0.1702], ["Ga", 0.3333, 0.5, 0.1702], ["Ga", 0.5, 0.8333, 0.1702], ["Ga", 0.5, 0.3333, 0.1702], ["Ga", 0.6667, 0.6667, 0.1702], ["Ga", 0.8333, 1.0, 0.1702], ["Ga", 0.6667, 0.1667, 0.1702], ["Ga", 0.8333, 0.5, 0.1702], ["Ga", 0.0, 0.8333, 0.1702], ["Ga", 1.0, 0.3333, 0.1702], ["N", 0.0, 0.5, 0.1842], ["N", 0.1667, 0.8333, 0.1842], ["N", 0.0, 0.0, 0.1842], ["N", 0.1667, 0.3333, 0.1842], ["N", 0.3333, 0.6667, 0.1842], ["N", 0.3333, 0.1667, 0.1842], ["N", 0.5, 0.5, 0.1842], ["N", 0.6667, 0.8333, 0.1842], ["N", 0.5, 0.0, 0.1842], ["N", 0.6667, 0.3333, 0.1842], ["N", 0.8333, 0.6667, 0.1842], ["N", 0.8333, 0.1667, 0.1842], ["Ga", 0.0, 0.5, 0.2269], ["Ga", 0.1667, 0.8333, 0.2269], ["Ga", 0.0, 0.0, 0.2269], ["Ga", 0.1667, 0.3333, 0.2269], ["Ga", 0.3333, 0.6667, 0.2269], ["Ga", 0.3333, 0.1667, 0.2269], ["Ga", 0.5, 0.5, 0.2269], ["Ga", 0.6667, 0.8333, 0.2269], ["Ga", 0.5, 0.0, 0.2269], ["Ga", 0.6667, 0.3333, 0.2269], ["Ga", 0.8333, 0.6667, 0.2269], ["Ga", 0.8333, 0.1667, 0.2269], ["N", 0.1667, 0.6667, 0.2409], ["N", 0.3333, 1.0, 0.2409], ["N", 0.1667, 0.1667, 0.2409], ["N", 0.3333, 0.5, 0.2409], ["N", 0.5, 0.8333, 0.2409], ["N", 0.5, 0.3333, 0.2409], ["N", 0.6667, 0.6667, 0.2409], ["N", 0.8333, 1.0, 0.2409], ["N", 0.6667, 0.1667, 0.2409], ["N", 0.8333, 0.5, 0.2409], ["N", 0.0, 0.8333, 0.2409], ["N", 1.0, 0.3333, 0.2409], ["H", 0.3333, 1.0, 0.2632], ["H", 0.1667, 0.1667, 0.2632], ["H", 0.3333, 0.5, 0.2632], ["H", 0.5, 0.8333, 0.2632], ["H", 0.6667, 0.6667, 0.2632], ["H", 0.6667, 0.1667, 0.2632], ["H", 0.8333, 0.5, 0.2632], ["H", 0.0, 0.8333, 0.2632], ["H", 1.0, 0.3333, 0.2632], ["O", 0.2969, 0.4231, 0.8757], ["Y", 0.0096, 0.3566, 0.6832], ["O", 0.4905, 0.594, 0.7073], ["O", 0.3137, 0.8056, 0.8518], ["O", 0.5121, 0.988, 0.6515], ["O", 0.9565, 0.0532, 0.7633], ["O", 0.7289, 0.3302, 0.889], ["O", 0.6317, 0.316, 0.6505], ["O", 0.9806, 0.8641, 0.8093], ["O", 0.9979, 0.5415, 0.9617], ["O", 0.3482, 0.6815, 0.7934], ["O", 0.1795, 0.9858, 0.8591], ["O", 0.5137, 0.7115, 0.9001], ["Ti", 0.0628, 0.2015, 0.9391], ["O", 0.4921, 0.224, 0.7886], ["Y", 0.6718, 0.6964, 0.9316], ["O", 0.556, 0.4414, 0.75], ["O", 0.8074, 0.1404, 0.6548], ["Ti", 0.2594, 0.4875, 0.7826], ["O", 0.1033, 0.6603, 0.8157], ["O", 0.3751, 0.2, 0.9612], ["Y", 0.6792, 0.9963, 0.9318], ["O", 0.0857, 0.1768, 0.8585], ["O", 0.8253, 0.4594, 0.7743], ["Ti", 0.7886, 0.4737, 0.6691], ["Y", 0.8694, 0.8278, 0.7625], ["Ti", 0.4704, 0.2576, 0.6804], ["O", 0.9118, 0.2517, 0.8459], ["O", 0.1638, 0.7861, 0.6555], ["O", 0.4607, 0.1567, 0.8501], ["O", 0.0087, 0.7138, 0.7459], ["Ti", 0.0938, 0.3461, 0.8713], ["Ti", 0.4929, 0.5585, 0.8729], ["O", 0.7272, 0.6821, 0.7962], ["Ti", 0.6231, 0.5585, 0.7201], ["O", 0.2358, 0.8355, 0.7115], ["O", 0.3046, 0.9497, 0.805], ["Y", 1.0, 0.7615, 0.6959], ["O", 0.6672, 0.6928, 0.8503], ["Ti", 0.2757, 0.7425, 0.6808], ["O", 0.8497, 0.1865, 0.955], ["Y", 0.9297, 0.4224, 0.8135], ["O", 0.1188, 0.9869, 0.6997], ["Ti", 0.638, 0.3353, 0.8584], ["O", 0.008, 0.3015, 0.9067], ["O", 0.2568, 0.0264, 0.7532], ["Y", 0.3099, 0.2254, 0.8704], ["Ti", 0.017, 0.7124, 0.9426], ["O", 0.4316, 0.6717, 0.8479], ["Y", 0.586, 0.7799, 0.809], ["O", 0.5149, 0.4115, 0.8508], ["Ti", 0.7242, 0.0882, 0.8448], ["O", 0.8415, 0.6451, 0.654], ["O", 0.6928, 0.2478, 0.8285], ["Ti", 0.9513, 0.5135, 0.7449], ["O", 0.6712, 0.3523, 0.9548], ["O", 0.47, 0.115, 0.6973], ["O", 0.0067, 0.049, 0.9617], ["O", 0.9789, 0.6, 0.9104], ["Ti", 0.1363, 0.1509, 0.6782], ["O", 0.8549, 0.6982, 0.9583], ["O", 0.0164, 0.0213, 0.6527], ["O", 0.8924, 0.5227, 0.7024], ["Y", 0.3309, 0.2532, 0.762], ["Ti", 0.1647, 0.9763, 0.8198], ["O", 0.7814, 0.5119, 0.8346], ["Ti", 0.5658, 0.8798, 0.7334], ["O", 0.5051, 0.5318, 0.6501], ["O", 0.6235, 0.4357, 0.6934], ["O", 0.6352, 0.828, 0.9614], ["O", 0.1671, 0.5763, 0.6937], ["O", 0.5733, 0.9864, 0.8183], ["Ti", 0.2423, 0.6381, 0.8319], ["O", 0.8057, 0.9134, 0.9124], ["O", 0.5085, 0.0131, 0.9567], ["Y", 0.2293, 0.7896, 0.7676], ["O", 0.1165, 0.5275, 0.8631], ["Ti", 0.5138, 0.3477, 0.9376], ["O", 0.178, 0.347, 0.9606], ["O", 0.6989, 0.0278, 0.7116], ["O", 0.6245, 0.9959, 0.8792], ["O", 0.9209, 0.4386, 0.6494], ["Y", 0.872, 0.3842, 0.9275], ["Ti", 0.6529, 0.9948, 0.6724], ["Y", 0.6258, 0.451, 0.7947], ["O", 0.3472, 0.8463, 0.9052], ["O", 0.4028, 0.4602, 0.79], ["O", 0.3283, 0.2305, 0.7085], ["Ti", 0.4959, 0.6642, 0.6705], ["O", 0.5663, 0.5004, 0.905], ["Ti", 0.4531, 0.8189, 0.8791], ["O", 0.9326, 0.7655, 0.8663], ["Y", 0.3268, 0.0077, 0.9329], ["O", 0.4479, 0.9092, 0.7522], ["O", 0.1825, 0.8312, 0.9635], ["Y", 0.9999, 0.1469, 0.8122], ["Y", 0.1214, 0.7503, 0.8777], ["O", 0.3476, 0.6637, 0.6503], ["O", 0.9268, 0.2577, 0.7833], ["O", 0.7933, 0.7198, 0.7193], ["Ti", 0.8206, 0.6997, 0.8352], ["O", 0.1499, 0.3103, 0.6545], ["O", 0.2062, 0.1468, 0.8072], ["Y", 0.9915, 0.968, 0.889], ["O", 0.6494, 0.821, 0.7603], ["O", 0.5222, 0.5008, 0.9599], ["Ti", 0.288, 0.0248, 0.7158], ["O", 0.1563, 0.158, 0.9121], ["O", 0.4699, 0.8083, 0.6957], ["Ti", 0.4868, 0.0984, 0.8148], ["O", 0.4397, 0.2173, 0.9076], ["O", 0.0392, 0.191, 0.7053], ["O", 0.157, 0.429, 0.8158], ["O", 0.7929, 0.9816, 0.8297], ["O", 0.0983, 0.8688, 0.9153], ["O", 0.9278, 0.3357, 0.7281], ["O", 0.6524, 0.8315, 0.6541], ["Ti", 0.9855, 0.2222, 0.7479], ["O", 0.1162, 0.5505, 0.762], ["O", 0.1768, 0.3302, 0.7566], ["O", 0.324, 0.1863, 0.6528]]}, "structure_after_r2scan": {"lattice_angstrom": [[9.567, 5.524, 0.0], [-9.567, 5.524, 0.0], [0.0, 0.0, 45.779]], "sites_fractional": [["Ga", 0.9905, 0.4914, 0.6117], ["Ga", 0.1656, 0.8261, 0.6158], ["Ga", 0.0007, 0.9998, 0.6136], ["Ga", 0.1656, 0.3279, 0.614], ["Ga", 0.3314, 0.6615, 0.6103], ["Ga", 0.3295, 0.1645, 0.6128], ["Ga", 0.4985, 0.4978, 0.6113], ["Ga", 0.666, 0.8314, 0.6121], ["Ga", 0.4992, 0.9965, 0.6125], ["Ga", 0.66, 0.3264, 0.6105], ["Ga", 0.8337, 0.6647, 0.6129], ["Ga", 0.8305, 0.1634, 0.614], ["N", 0.1613, 0.6596, 0.5993], ["N", 0.3301, 0.9954, 0.6003], ["N", 0.1651, 0.164, 0.5982], ["N", 0.3295, 0.4939, 0.5982], ["N", 0.4991, 0.8299, 0.5978], ["N", 0.4952, 0.3302, 0.598], ["N", 0.6687, 0.6666, 0.5989], ["N", 0.8326, 0.9977, 0.5994], ["N", 0.6656, 0.1629, 0.5983], ["N", 0.8272, 0.4969, 0.5978], ["N", 0.0017, 0.8313, 0.6004], ["N", 0.9981, 0.3276, 0.5993], ["Ga", 0.1656, 0.6662, 0.5564], ["Ga", 0.3325, 0.9992, 0.557], ["Ga", 0.1665, 0.1667, 0.5562], ["Ga", 0.3321, 0.4984, 0.5559], ["Ga", 0.5004, 0.8334, 0.5557], ["Ga", 0.4989, 0.3328, 0.5558], ["Ga", 0.6675, 0.6671, 0.5562], ["Ga", 0.8337, 0.0002, 0.5566], ["Ga", 0.667, 0.166, 0.556], ["Ga", 0.8325, 0.5, 0.5557], ["Ga", 0.0008, 0.8334, 0.5571], ["Ga", 1.0, 0.3321, 0.5566], ["N", 0.0, 0.5, 0.5422], ["N", 0.1667, 0.8333, 0.5422], ["N", 0.0, 0.0, 0.5422], ["N", 0.1667, 0.3333, 0.5422], ["N", 0.3333, 0.6667, 0.5422], ["N", 0.3333, 0.1667, 0.5422], ["N", 0.5, 0.5, 0.5422], ["N", 0.6667, 0.8333, 0.5422], ["N", 0.5, 0.0, 0.5422], ["N", 0.6667, 0.3333, 0.5422], ["N", 0.8333, 0.6667, 0.5422], ["N", 0.8333, 0.1667, 0.5422], ["Ga", 0.0, 0.5, 0.4994], ["Ga", 0.1667, 0.8333, 0.4994], ["Ga", 0.0, 0.0, 0.4994], ["Ga", 0.1667, 0.3333, 0.4994], ["Ga", 0.3333, 0.6667, 0.4994], ["Ga", 0.3333, 0.1667, 0.4994], ["Ga", 0.5, 0.5, 0.4994], ["Ga", 0.6667, 0.8333, 0.4994], ["Ga", 0.5, 0.0, 0.4994], ["Ga", 0.6667, 0.3333, 0.4994], ["Ga", 0.8333, 0.6667, 0.4994], ["Ga", 0.8333, 0.1667, 0.4994], ["N", 0.1667, 0.6667, 0.4854], ["N", 0.3333, 1.0, 0.4854], ["N", 0.1667, 0.1667, 0.4854], ["N", 0.3333, 0.5, 0.4854], ["N", 0.5, 0.8333, 0.4854], ["N", 0.5, 0.3333, 0.4854], ["N", 0.6667, 0.6667, 0.4854], ["N", 0.8333, 1.0, 0.4854], ["N", 0.6667, 0.1667, 0.4854], ["N", 0.8333, 0.5, 0.4854], ["N", 0.0, 0.8333, 0.4854], ["N", 1.0, 0.3333, 0.4854], ["Ga", 0.1667, 0.6667, 0.4427], ["Ga", 0.3333, 1.0, 0.4427], ["Ga", 0.1667, 0.1667, 0.4427], ["Ga", 0.3333, 0.5, 0.4427], ["Ga", 0.5, 0.8333, 0.4427], ["Ga", 0.5, 0.3333, 0.4427], ["Ga", 0.6667, 0.6667, 0.4427], ["Ga", 0.8333, 1.0, 0.4427], ["Ga", 0.6667, 0.1667, 0.4427], ["Ga", 0.8333, 0.5, 0.4427], ["Ga", 0.0, 0.8333, 0.4427], ["Ga", 1.0, 0.3333, 0.4427], ["N", 0.0, 0.5, 0.4287], ["N", 0.1667, 0.8333, 0.4287], ["N", 0.0, 0.0, 0.4287], ["N", 0.1667, 0.3333, 0.4287], ["N", 0.3333, 0.6667, 0.4287], ["N", 0.3333, 0.1667, 0.4287], ["N", 0.5, 0.5, 0.4287], ["N", 0.6667, 0.8333, 0.4287], ["N", 0.5, 0.0, 0.4287], ["N", 0.6667, 0.3333, 0.4287], ["N", 0.8333, 0.6667, 0.4287], ["N", 0.8333, 0.1667, 0.4287], ["Ga", 0.0, 0.5, 0.386], ["Ga", 0.1667, 0.8333, 0.386], ["Ga", 0.0, 0.0, 0.386], ["Ga", 0.1667, 0.3333, 0.386], ["Ga", 0.3333, 0.6667, 0.386], ["Ga", 0.3333, 0.1667, 0.386], ["Ga", 0.5, 0.5, 0.386], ["Ga", 0.6667, 0.8333, 0.386], ["Ga", 0.5, 0.0, 0.386], ["Ga", 0.6667, 0.3333, 0.386], ["Ga", 0.8333, 0.6667, 0.386], ["Ga", 0.8333, 0.1667, 0.386], ["N", 0.1667, 0.6667, 0.372], ["N", 0.3333, 1.0, 0.372], ["N", 0.1667, 0.1667, 0.372], ["N", 0.3333, 0.5, 0.372], ["N", 0.5, 0.8333, 0.372], ["N", 0.5, 0.3333, 0.372], ["N", 0.6667, 0.6667, 0.372], ["N", 0.8333, 1.0, 0.372], ["N", 0.6667, 0.1667, 0.372], ["N", 0.8333, 0.5, 0.372], ["N", 0.0, 0.8333, 0.372], ["N", 1.0, 0.3333, 0.372], ["H", 0.3333, 1.0, 0.3497], ["H", 0.1667, 0.1667, 0.3497], ["H", 0.3333, 0.5, 0.3497], ["H", 0.5, 0.8333, 0.3497], ["H", 0.6667, 0.6667, 0.3497], ["H", 0.6667, 0.1667, 0.3497], ["H", 0.8333, 0.5, 0.3497], ["H", 0.0, 0.8333, 0.3497], ["H", 1.0, 0.3333, 0.3497], ["Ga", 0.0013, 0.5036, 0.0003], ["Ga", 0.1714, 0.8376, 0.0025], ["Ga", 0.002, 0.0055, 0.0006], ["Ga", 0.1685, 0.3353, 0.0], ["Ga", 0.3364, 0.6709, 0.007], ["Ga", 0.3382, 0.1735, 0.0005], ["Ga", 0.505, 0.5016, 0.9997], ["Ga", 0.6652, 0.8351, 0.0002], ["Ga", 0.5035, 0.0077, 0.9989], ["Ga", 0.668, 0.3373, 0.9973], ["Ga", 0.8371, 0.672, 0.9996], ["Ga", 0.8352, 0.1691, 0.9969], ["N", 0.168, 0.6674, 0.0154], ["N", 0.3371, 0.0055, 0.0145], ["N", 0.1711, 0.1714, 0.0147], ["N", 0.3373, 0.5031, 0.0137], ["N", 0.5008, 0.8394, 0.0148], ["N", 0.5058, 0.3375, 0.0146], ["N", 0.6702, 0.6705, 0.0137], ["N", 0.8317, 0.003, 0.0137], ["N", 0.6722, 0.1739, 0.0127], ["N", 0.833, 0.5033, 0.0134], ["N", 0.0026, 0.8378, 0.0142], ["N", 0.0006, 0.3356, 0.0132], ["Ga", 0.1652, 0.6662, 0.0579], ["Ga", 0.3347, 0.0016, 0.0567], ["Ga", 0.1676, 0.1669, 0.0567], ["Ga", 0.3338, 0.4985, 0.0571], ["Ga", 0.5019, 0.8362, 0.0575], ["Ga", 0.5015, 0.3335, 0.0565], ["Ga", 0.6676, 0.6672, 0.0563], ["Ga", 0.8331, 0.0012, 0.0561], ["Ga", 0.6683, 0.1686, 0.0555], ["Ga", 0.8319, 0.4997, 0.056], ["Ga", 0.9995, 0.8339, 0.0567], ["Ga", 0.9991, 0.3327, 0.056], ["N", 0.0, 0.5, 0.0707], ["N", 0.1667, 0.8333, 0.0707], ["N", 0.0, 0.0, 0.0707], ["N", 0.1667, 0.3333, 0.0707], ["N", 0.3333, 0.6667, 0.0707], ["N", 0.3333, 0.1667, 0.0707], ["N", 0.5, 0.5, 0.0707], ["N", 0.6667, 0.8333, 0.0707], ["N", 0.5, 0.0, 0.0707], ["N", 0.6667, 0.3333, 0.0707], ["N", 0.8333, 0.6667, 0.0707], ["N", 0.8333, 0.1667, 0.0707], ["Ga", 0.0, 0.5, 0.1135], ["Ga", 0.1667, 0.8333, 0.1135], ["Ga", 0.0, 0.0, 0.1135], ["Ga", 0.1667, 0.3333, 0.1135], ["Ga", 0.3333, 0.6667, 0.1135], ["Ga", 0.3333, 0.1667, 0.1135], ["Ga", 0.5, 0.5, 0.1135], ["Ga", 0.6667, 0.8333, 0.1135], ["Ga", 0.5, 0.0, 0.1135], ["Ga", 0.6667, 0.3333, 0.1135], ["Ga", 0.8333, 0.6667, 0.1135], ["Ga", 0.8333, 0.1667, 0.1135], ["N", 0.1667, 0.6667, 0.1274], ["N", 0.3333, 1.0, 0.1274], ["N", 0.1667, 0.1667, 0.1274], ["N", 0.3333, 0.5, 0.1274], ["N", 0.5, 0.8333, 0.1274], ["N", 0.5, 0.3333, 0.1274], ["N", 0.6667, 0.6667, 0.1274], ["N", 0.8333, 1.0, 0.1274], ["N", 0.6667, 0.1667, 0.1274], ["N", 0.8333, 0.5, 0.1274], ["N", 0.0, 0.8333, 0.1274], ["N", 1.0, 0.3333, 0.1274], ["Ga", 0.1667, 0.6667, 0.1702], ["Ga", 0.3333, 1.0, 0.1702], ["Ga", 0.1667, 0.1667, 0.1702], ["Ga", 0.3333, 0.5, 0.1702], ["Ga", 0.5, 0.8333, 0.1702], ["Ga", 0.5, 0.3333, 0.1702], ["Ga", 0.6667, 0.6667, 0.1702], ["Ga", 0.8333, 1.0, 0.1702], ["Ga", 0.6667, 0.1667, 0.1702], ["Ga", 0.8333, 0.5, 0.1702], ["Ga", 0.0, 0.8333, 0.1702], ["Ga", 1.0, 0.3333, 0.1702], ["N", 0.0, 0.5, 0.1842], ["N", 0.1667, 0.8333, 0.1842], ["N", 0.0, 0.0, 0.1842], ["N", 0.1667, 0.3333, 0.1842], ["N", 0.3333, 0.6667, 0.1842], ["N", 0.3333, 0.1667, 0.1842], ["N", 0.5, 0.5, 0.1842], ["N", 0.6667, 0.8333, 0.1842], ["N", 0.5, 0.0, 0.1842], ["N", 0.6667, 0.3333, 0.1842], ["N", 0.8333, 0.6667, 0.1842], ["N", 0.8333, 0.1667, 0.1842], ["Ga", 0.0, 0.5, 0.2269], ["Ga", 0.1667, 0.8333, 0.2269], ["Ga", 0.0, 0.0, 0.2269], ["Ga", 0.1667, 0.3333, 0.2269], ["Ga", 0.3333, 0.6667, 0.2269], ["Ga", 0.3333, 0.1667, 0.2269], ["Ga", 0.5, 0.5, 0.2269], ["Ga", 0.6667, 0.8333, 0.2269], ["Ga", 0.5, 0.0, 0.2269], ["Ga", 0.6667, 0.3333, 0.2269], ["Ga", 0.8333, 0.6667, 0.2269], ["Ga", 0.8333, 0.1667, 0.2269], ["N", 0.1667, 0.6667, 0.2409], ["N", 0.3333, 1.0, 0.2409], ["N", 0.1667, 0.1667, 0.2409], ["N", 0.3333, 0.5, 0.2409], ["N", 0.5, 0.8333, 0.2409], ["N", 0.5, 0.3333, 0.2409], ["N", 0.6667, 0.6667, 0.2409], ["N", 0.8333, 1.0, 0.2409], ["N", 0.6667, 0.1667, 0.2409], ["N", 0.8333, 0.5, 0.2409], ["N", 0.0, 0.8333, 0.2409], ["N", 1.0, 0.3333, 0.2409], ["H", 0.3333, 1.0, 0.2632], ["H", 0.1667, 0.1667, 0.2632], ["H", 0.3333, 0.5, 0.2632], ["H", 0.5, 0.8333, 0.2632], ["H", 0.6667, 0.6667, 0.2632], ["H", 0.6667, 0.1667, 0.2632], ["H", 0.8333, 0.5, 0.2632], ["H", 0.0, 0.8333, 0.2632], ["H", 1.0, 0.3333, 0.2632], ["O", 0.2888, 0.4048, 0.8757], ["Y", 0.0145, 0.3559, 0.6826], ["O", 0.4943, 0.5965, 0.7074], ["O", 0.2939, 0.7742, 0.862], ["O", 0.5116, 0.9859, 0.6521], ["O", 0.9686, 0.0494, 0.7617], ["O", 0.7234, 0.3124, 0.8883], ["O", 0.636, 0.3191, 0.6506], ["O", 0.9825, 0.8681, 0.8087], ["O", 0.998, 0.5308, 0.961], ["O", 0.3384, 0.6913, 0.7958], ["O", 0.1737, 0.9694, 0.8585], ["O", 0.5152, 0.6926, 0.899], ["Ti", 0.0539, 0.1863, 0.9391], ["O", 0.4935, 0.2218, 0.789], ["Y", 0.67, 0.6849, 0.9314], ["O", 0.5603, 0.436, 0.7501], ["O", 0.8103, 0.1417, 0.6546], ["Ti", 0.259, 0.5, 0.7802], ["O", 0.0931, 0.6545, 0.822], ["O", 0.37, 0.1891, 0.961], ["Y", 0.6593, 0.9777, 0.931], ["O", 0.0799, 0.1547, 0.8584], ["O", 0.8565, 0.4571, 0.7739], ["Ti", 0.7928, 0.4747, 0.6691], ["Y", 0.8771, 0.8234, 0.7617], ["Ti", 0.4745, 0.2638, 0.6801], ["O", 0.9102, 0.2276, 0.8443], ["O", 0.1674, 0.7912, 0.6556], ["O", 0.4621, 0.1398, 0.8499], ["O", 0.018, 0.7178, 0.7453], ["Ti", 0.0814, 0.3202, 0.8717], ["Ti", 0.4818, 0.537, 0.8722], ["O", 0.7357, 0.6636, 0.7934], ["Ti", 0.6252, 0.5593, 0.7206], ["O", 0.2471, 0.8435, 0.7114], ["O", 0.3061, 0.9396, 0.8051], ["Y", 0.0045, 0.7652, 0.6946], ["O", 0.648, 0.6643, 0.8463], ["Ti", 0.2803, 0.7473, 0.6805], ["O", 0.8398, 0.1732, 0.9556], ["Y", 0.9368, 0.4081, 0.8164], ["O", 0.1225, 0.989, 0.7004], ["Ti", 0.6347, 0.3191, 0.8575], ["O", 0.9934, 0.2777, 0.9068], ["O", 0.2726, 0.0344, 0.7528], ["Y", 0.3058, 0.2061, 0.8707], ["Ti", 0.0148, 0.6994, 0.9416], ["O", 0.4232, 0.6554, 0.8474], ["Y", 0.5672, 0.7395, 0.8051], ["O", 0.5086, 0.3918, 0.8537], ["Ti", 0.7226, 0.064, 0.8405], ["O", 0.8452, 0.6461, 0.6541], ["O", 0.6948, 0.2399, 0.826], ["Ti", 0.9728, 0.5202, 0.7427], ["O", 0.6687, 0.346, 0.9552], ["O", 0.4786, 0.1244, 0.6974], ["O", 0.0035, 0.0357, 0.9619], ["O", 0.9582, 0.5785, 0.91], ["Ti", 0.1409, 0.1507, 0.6777], ["O", 0.8575, 0.6923, 0.9583], ["O", 0.0183, 0.0163, 0.6531], ["O", 0.8964, 0.5239, 0.7027], ["Y", 0.3397, 0.2579, 0.7633], ["Ti", 0.1668, 0.969, 0.8195], ["O", 0.7809, 0.5019, 0.8347], ["Ti", 0.5763, 0.8786, 0.7324], ["O", 0.5055, 0.5286, 0.6507], ["O", 0.6282, 0.4393, 0.6937], ["O", 0.6263, 0.8137, 0.9613], ["O", 0.1671, 0.5814, 0.6933], ["O", 0.5653, 0.9701, 0.8164], ["Ti", 0.2416, 0.6301, 0.8333], ["O", 0.8041, 0.9028, 0.9136], ["O", 0.5119, 0.0156, 0.9597], ["Y", 0.2458, 0.8031, 0.7649], ["O", 0.0932, 0.4929, 0.8621], ["Ti", 0.5096, 0.3385, 0.9372], ["O", 0.1671, 0.3349, 0.9603], ["O", 0.7082, 0.0282, 0.711], ["O", 0.6413, 0.9775, 0.8749], ["O", 0.9267, 0.4419, 0.6498], ["Y", 0.8618, 0.3667, 0.9279], ["Ti", 0.6569, 0.9948, 0.6721], ["Y", 0.664, 0.4353, 0.79], ["O", 0.431, 0.8809, 0.9111], ["O", 0.4203, 0.5056, 0.787], ["O", 0.3316, 0.2353, 0.7078], ["Ti", 0.4989, 0.6645, 0.6704], ["O", 0.5595, 0.4847, 0.9062], ["Ti", 0.4645, 0.8092, 0.8792], ["O", 0.9105, 0.7569, 0.8658], ["Y", 0.3328, 0.9959, 0.9328], ["O", 0.4661, 0.9142, 0.7526], ["O", 0.1796, 0.8222, 0.9631], ["Y", 0.9987, 0.1235, 0.8109], ["Y", 0.0756, 0.7069, 0.8731], ["O", 0.3514, 0.6659, 0.6504], ["O", 0.9358, 0.2492, 0.7834], ["O", 0.7978, 0.7156, 0.7186], ["Ti", 0.8088, 0.6864, 0.8331], ["O", 0.153, 0.3099, 0.6542], ["O", 0.2155, 0.1445, 0.8078], ["Y", 0.9887, 0.956, 0.8896], ["O", 0.654, 0.8095, 0.7584], ["O", 0.5208, 0.4924, 0.9604], ["Ti", 0.2961, 0.0334, 0.7149], ["O", 0.152, 0.1467, 0.9126], ["O", 0.4747, 0.8089, 0.6958], ["Ti", 0.4891, 0.089, 0.8139], ["O", 0.4353, 0.2019, 0.908], ["O", 0.0467, 0.1923, 0.705], ["O", 0.1635, 0.4365, 0.8141], ["O", 0.7872, 0.9572, 0.8246], ["O", 0.1037, 0.8467, 0.9127], ["O", 0.9448, 0.3419, 0.7282], ["O", 0.6553, 0.8314, 0.654], ["Ti", 0.9955, 0.2197, 0.7478], ["O", 0.146, 0.5683, 0.7573], ["O", 0.1842, 0.3293, 0.7575], ["O", 0.3253, 0.1839, 0.6529]]}, "definitions": "The barrier for holes is the channel's valence edge less the insulator's, and that for electrons is the insulator's conduction edge less the channel's. By our own rule, the glass's valence edge passes over one filled level for every 20 anions, which in oxides usually puts it 0.2 to 0.7 eV under the highest, and with nitrogen can put it further. Its conduction edge passes over up to as many empty levels that are spread over fewer than ten atoms.", "run_times": ["r²SCAN and HSE06 on the channel's crystal (4 atoms): 11 s on 16 vCPUs (Intel Xeon).", "melt, quench and vibrations of the glass with PET-MAD, 6 runs (98 atoms): 1,936 to 2,183 s each on 4 vCPUs (AMD EPYC).", "r²SCAN relaxation of the glass in the DFT code, 6 runs (98 atoms): 217 to 572 s each on 16 vCPUs (AMD EPYC, Intel Xeon).", "levels of the glass in the DFT code, once with HSE06 and twice with dielectric-dependent PBE0, 6 runs (98 atoms): 278 to 451 s each on 16 vCPUs (AMD EPYC).", "melt and quench of the insulator on the channel with PET-MAD, 10 runs (289 atoms): 900 to 3,690 s each on 16 vCPUs (AMD EPYC, Intel Xeon).", "r²SCAN relaxation of the stack in the DFT code, 10 runs (379 atoms): 328 to 873 s each on 16 vCPUs (AMD EPYC, Intel Xeon)."]}